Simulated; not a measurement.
{"formula": "K3BiPu2S6", "space_group": "C2/m", "property": "relaxed structure and formation energy", "method": {"name": "r²SCAN+rVV10", "program": "dft", "known_error": "On compounds of Pa to Cm in our tests, with or without rVV10, it missed over 50 measured formation enthalpies by 0.07 to 0.08 eV per atom and 147 volumes by 2.2% on average."}, "notes": ["A learned potential took the relaxation's first steps, and DFT finished it. No distortion of lower symmetry was looked for, except any that an order of spins or orbitals brings, so the crystal may be unstable against one.", "The values with spin–orbit coupling rest on a further run, with no atom moved and the spins started along c. All the others leave it out. With Pa to Cm we haven't tested the coupling's effect on the formation energy against measurement, and it can differ much between functionals and between programs.", "The hull is built from a list of measured and predicted phases of these elements, in the same method. Most of those were relaxed by a learned potential and then loosely by DFT, which in a few left the potential's cell as it was.", "In our tests the cohesive energies of Th to Cm missed by up to 1 eV per atom.", "Without spin–orbit coupling, which lowers free atoms of Tl, Pb, Bi and Po, the cohesive energy is too high.", "The density takes Pu's mass number as 244.", "A label such as K1 counts that element's sites, in the structure's order.", "Our list of phases has no other structure of this formula, so none was compared.", "A partly filled 5f shell has several states in r²SCAN, and a calculation can end in one that is up to 0.1 eV per atom above the lowest, with another gap and another ranking of the magnetic orders.", "The moments on plutonium are the spins alone, without the orbital moment, which opposes the spin and is usually as large or larger. The real moments on plutonium, and their order, may be quite different, or they may vanish. With five 5f electrons plutonium's real moment is about 1 μB at most, and with six it is zero, so a larger spin here doesn't mean a larger real moment.", "Plutonium has no stable isotope, so this crystal is radioactive.", "Its gap is called direct or indirect in the zone of the magnetic cell, which is 4 times as large as the crystal's primitive cell and folds its bands. r²SCAN puts the filled 5f levels of plutonium too high and the empty ones too low, so the real gap may be much wider than r²SCAN's.", "With spin–orbit coupling a gap in r²SCAN+rVV10 is usually too narrow, so it needn't be nearer the real one than the gap without.", "r²SCAN+rVV10 can choose the wrong magnetic order, or give one to a crystal that really has none."], "caution": "Some of these results are doubtful; see the notes after them.", "structure": {"cell": {"a": 7.166, "b": 12.408, "c": 7.625, "beta": 108.28}, "sites": [["K", "2a", 0, 0, 0], ["K", "4g", 0, 0.3353, 0], ["Bi", "2d", 0, 0.5, 0.5], ["Pu", "4h", 0, 0.1669, 0.5], ["S", "4i", 0.2332, 0, 0.7082], ["S", "8j", 0.2377, 0.3318, 0.7089]], "relaxed_in": "r²SCAN+rVV10", "before_relaxation": {"source": "a calculated one from the Alexandria database", "space_group": "C2/m", "cell": {"a": 7.158, "b": 12.396, "c": 7.733, "beta": 107.95}, "sites": [["K", "2a", 0, 0, 0], ["K", "4g", 0, 0.3361, 0], ["Bi", "2d", 0, 0.5, 0.5], ["Pu", "4h", 0, 0.1669, 0.5], ["S", "4i", 0.2259, 0, 0.7039], ["S", "8j", 0.2391, 0.329, 0.7043]]}}, "values": {"formation_energy_eV_per_atom": -1.638, "energy_above_hull_meV_per_atom": 0, "cohesive_energy_eV_per_atom": 4.24, "band_gap_eV": 0.85, "gap_is_direct": true, "least_direct_gap_eV": 0.85, "density_g_per_cm3": 5.19, "volume_Å3_per_atom": 26.82, "magnetic_order": "antiferromagnetic", "kind_of_order_is_decided_in_this_method": true, "net_moment_μB_per_formula_unit": 0.0, "formation_energy_with_spin_orbit_eV_per_atom": -1.594, "band_gap_with_spin_orbit_eV": 0.67, "dimensions_of_bonding": 3, "is_polar": false, "nearest_neighbours_Å": {"Pu–S": 2.81, "Bi–S": 2.84, "K–S": 3.17}, "neighbours": {"K1": "6 S (2 at 3.17 and 4 at 3.19 Å) [KS₆ octahedron, angles 81 to 99°]", "K2": "6 S (4 at 3.18 and 2 at 3.19 Å) [KS₆ octahedron, angles 80 to 100°]", "Bi": "6 S (2 at 2.84 and 4 at 2.85 Å) [BiS₆ octahedron, angles 86 to 94°]", "Pu": "6 S (2 at 2.81 and 4 at 2.82 Å) [PuS₆ octahedron, angles 85 to 94°]", "S1": "2 Pu at 2.82 Å, 1 Bi at 2.84 Å and 3 K (1 at 3.17 and 2 at 3.18 Å)", "S2": "2 Pu at 2.81 and 2.82 Å, 1 Bi at 2.85 Å and 3 K (1 at 3.18 and 2 at 3.19 Å)"}, "lowest_mixture_of_other_formulas": [{"formula": "KPuS2", "space_group": "R-3m", "share_of_atoms": 0.667, "formation_energy_eV_per_atom": -1.972, "structure_is_by_analogy": true}, {"formula": "KBiS2", "space_group": "R-3m", "share_of_atoms": 0.333, "formation_energy_eV_per_atom": -0.952, "structure_is_from": "the Materials Project"}], "energy_above_that_mixture_meV_per_atom": -6}, "notes_on_the_results": {"notes": ["Through its 6 S, Bi shares edges with 6 Pu. Through its 6 S, Pu shares edges with 3 Bi and 3 Pu. That count leaves out K.", "The formation energy is relative to bcc K, rhombohedral Bi, distorted δ-Pu (not its usual form, antiferromagnetic in r²SCAN+rVV10, unlike the real metal) and orthorhombic S₈.", "In its magnetic order, a distortion shifts atoms by up to 0.02 Å, which is averaged out in the structure that is given.", "Spin–orbit coupling changes the gap by at most a third, and on average narrows the direct gaps by under a third of the least one, so the bands are taken not to be inverted by it. Its band edges weren't searched for again with spin–orbit coupling, so its gap with that may be too wide."]}, "run_times": {"relaxation_and_ground_state": ["The learned potential PET-OMat, first guess at the structure, which DFT may not use (12 atoms): 6 s on 4 vCPUs (AMD EPYC).", "r²SCAN+rVV10 single point, 5 runs (12 atoms, spin-polarised): from 85 s (42 k-points, light settings) to 2.6 min (30 k-points) on 4 vCPUs (Intel Xeon), summing to 9.3 min.", "r²SCAN+rVV10 single point, 14 runs (spin-polarised): from 35 s (24 atoms, 21 k-points, light settings) to 12 min (24 atoms, 96 k-points) on 16 vCPUs, summing to 38 min.", "r²SCAN+rVV10 single point (48 atoms, 48 k-points, spin-polarised): 38 min on 32 vCPUs (Intel Xeon).", "r²SCAN+rVV10 relaxation, 3 runs (spin-polarised): from 3.6 min (12 atoms, 63 k-points, 6 steps) to 15 min (48 atoms, 18 k-points, 5 steps) on 16 vCPUs (Intel Xeon), summing to 24 min.", "r²SCAN+rVV10 single point with band energies, 2 runs (48 atoms, 48 k-points, spin-polarised): 28 min (bands at 47 k-points) and 43 min (bands at 94 k-points) on 32 vCPUs (Intel Xeon).", "r²SCAN+rVV10 single point with band energies (48 atoms, 12 k-points, bands at 11 k-points, spin-polarised): 21 min on 16 vCPUs (Intel Xeon).", "r²SCAN+rVV10+SOC single point with band energies, with its SCF unconverged, 2 runs (48 atoms, 12 k-points, bands at 11 k-points): 63 min to 3.2 h each on 16 vCPUs.", "r²SCAN+rVV10+SOC single point with band energies (48 atoms, 12 k-points, bands at 11 k-points): 80 min on 32 vCPUs (AMD EPYC).", "Together these used 192 vCPU-hours."]}}